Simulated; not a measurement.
{"formula": "C14H18Br2HgN2", "space_group": "P-1", "property": "spin–orbit splittings at the band edges", "method": {"name": "r²SCAN with spin–orbit coupling", "program": "dft", "known_error": "In our tests on 11 semiconductors with no atom heavier than tellurium, r²SCAN's split-off energies were typically 5% under the measured ones (in Carrier and Wei, arXiv:cond-mat/0403409), while its gaps are usually too narrow, and its spin splittings have had only one test against measurement (Sakano et al., arXiv:1205.3005)."}, "notes": ["The bands, and so the gap, were made self-consistent with spin–orbit coupling, with no atom moved.", "The crystal has an inversion, which with time reversal keeps every level twofold, so no band's spins are split.", "Coordinates of k are in the reciprocal axes of the conventional cell.", "The remaining notes are on the crystal's structure and ground state.", "In a crystal of molecules, the gap in r²SCAN+rVV10 was typically 35 to 45% narrower than by G₀W₀ in our tests."], "structure": {"cell": {"a": 7.914, "b": 8.723, "c": 12.23, "alpha": 77.03, "beta": 86.16, "gamma": 75.74}, "sites": [["N", "2i", 0.039, 0.2925, 0.0653], ["N", "2i", 0.0653, 0.0724, 0.33], ["H", "2i", 0.0091, 0.6443, 0.4595], ["H", "2i", 0.0421, 0.887, 0.1794], ["H", "2i", 0.2005, 0.8448, 0.6527], ["H", "2i", 0.2274, 0.6242, 0.9203], ["H", "2i", 0.2751, 0.9598, 0.835], ["H", "2i", 0.3017, 0.2013, 0.0432], ["H", "2i", 0.3154, 0.151, 0.4668], ["H", "2i", 0.3408, 0.143, 0.7893], ["H", "2i", 0.3287, 0.9735, 0.3175], ["H", "2i", 0.3207, 0.538, 0.4075], ["H", "2i", 0.3214, 0.2312, 0.5855], ["H", "2i", 0.3991, 0.0193, 0.5937], ["H", "2i", 0.3788, 0.6325, 0.1644], ["H", "2i", 0.36, 0.8415, 0.1116], ["H", "2i", 0.4019, 0.6379, 0.4949], ["H", "2i", 0.4173, 0.0124, 0.9177], ["H", "2i", 0.4362, 0.701, 0.0236], ["H", "2i", 0.4523, 0.674, 0.3498], ["Hg", "2i", 0.0955, 0.3468, 0.242], ["C", "2i", 0.0251, 0.7655, 0.4234], ["C", "2i", 0.019, 0.8339, 0.1113], ["C", "2i", 0.0927, 0.9517, 0.639], ["C", "2i", 0.1206, 0.1044, 0.5919], ["C", "2i", 0.1236, 0.6886, 0.9678], ["C", "2i", 0.1511, 0.1473, 0.9216], ["C", "2i", 0.1728, 0.2132, 0.0117], ["C", "2i", 0.1603, 0.7505, 0.0568], ["C", "2i", 0.1909, 0.7889, 0.3926], ["C", "2i", 0.2035, 0.9466, 0.3449], ["C", "2i", 0.3044, 0.0603, 0.8632], ["C", "2i", 0.2994, 0.1269, 0.5581], ["C", "2i", 0.3499, 0.6525, 0.4116], ["C", "2i", 0.344, 0.7307, 0.0906], ["Br", "2i", 0.1975, 0.4968, 0.7058], ["Br", "2i", 0.4233, 0.2941, 0.2379]], "relaxed_in": "r²SCAN+rVV10", "starting_structure": "a measured one from the Crystallography Open Database"}, "values": {"r²SCAN_gap_without_the_coupling_eV": 3.7, "r²SCAN_gap_with_the_coupling_eV": 3.66, "valence_top_at": "zone-boundary point k = (0, 0.5, 0.5)", "conduction_bottom_at": "zone-boundary point k = (0, 0.5, 0.5)", "valence_spin_splitting_meV": 0, "valence_spin_splitting_coefficient_α_eV_Å": 0, "conduction_spin_splitting_meV": 0, "conduction_spin_splitting_coefficient_α_eV_Å": 0}, "ground_state": {"method": "r²SCAN+rVV10", "program": "dft", "energy_above_hull_meV_per_atom": 159, "magnetic_order": "none"}, "notes_on_the_results": {"notes": ["Without the coupling, neither edge is a threefold level that lies clear of the other bands, so no split-off energy is given.", "The remaining notes are on the crystal's structure and ground state.", "Its volume ends 9% smaller than in the measured structure from which it began. The calculation leaves out thermal and zero-point expansion."]}, "run_times": {"this_property": ["r²SCAN single point, 2 runs (74 atoms): 26 s (18 k-points) and 68 s (60 k-points) on 16 vCPUs (Intel Xeon).", "r²SCAN single point with band energies, 2 runs (74 atoms, 18 k-points): 11 s (bands at 24 k-points) and 83 s (bands at 69 k-points) on 16 vCPUs.", "r²SCAN+SOC single point with band energies (74 atoms, 18 k-points, with a search for the band edges over many further k-points): 53 s on 16 vCPUs (Intel Xeon).", "Together these used 64 vCPU-minutes."]}}